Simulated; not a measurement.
{"formula": "Na4TlIn3O8", "space_group": "R-3m", "property": "relaxed structure and formation energy", "method": {"name": "r²SCAN", "program": "dft", "known_error": "On oxides and halides in our tests, it missed measured formation enthalpies by 0.07 eV per atom and volumes by 1% on average. Its competing phases and elements may have used any of our builds. Put on one zero, their energies agreed within 0.13 meV per atom in nine of ten, but about one magnetic run in fifty ended in another state."}, "notes": ["A learned potential took the relaxation's first steps, and DFT finished it. No distortion of lower symmetry was looked for, except any that an order of spins or orbitals brings, so the crystal may be unstable against one.", "The values with spin–orbit coupling rest on a further run, with no atom moved. All the others leave it out.", "The hull is built from a list of measured and predicted phases of these elements, in the same method. Most of those were relaxed by a learned potential and then loosely by DFT, which in a few left the potential's cell as it was.", "Without spin–orbit coupling, which lowers free atoms of Tl, Pb, Bi and Po, the cohesive energy is too high.", "A label such as Na1 counts that element's sites, in the structure's order.", "The formation energy is relative to bcc Na, hcp Tl, tetragonal In and O₂ molecules.", "Our list of phases has no other structure of this formula, so none was compared.", "The gap of an oxide of Zn, Cd, In or tetravalent Sn in r²SCAN is often half the real one."], "caution": "Some of these results are doubtful; see the notes after them.", "values": {"formation_energy_eV_per_atom": -1.708, "energy_above_hull_meV_per_atom": 5, "cohesive_energy_eV_per_atom": 3.98, "band_gap_eV": 1.96, "density_g_per_cm3": 6.31, "volume_Å3_per_atom": 12.64, "magnetic_order": "none", "formation_energy_with_spin_orbit_eV_per_atom": -1.701, "band_gap_with_spin_orbit_eV": 1.93, "dimensions_of_bonding": 3, "is_polar": false, "nearest_neighbours_Å": {"In–O": 2.21, "Tl–O": 2.28, "Na–O": 2.39}, "neighbours": {"Na1": "6 O at 2.39 Å [NaO₆ octahedron, angles 83 to 97°]", "Na2": "6 O (2 at 2.45 and 4 at 2.46 Å) [NaO₆ octahedron, angles 84 to 96°]", "Tl": "6 O at 2.28 Å [TlO₆ octahedron, angles 85 to 95°]", "In": "6 O (4 at 2.21 and 2 at 2.22 Å) [InO₆ octahedron, angles 85 to 95°]", "O1": "3 In at 2.22 Å and 3 Na at 2.45 Å", "O2": "2 In at 2.21 Å, 1 Tl at 2.28 Å and 3 Na (1 at 2.39 and 2 at 2.46 Å)"}, "shortest_distances_of_other_pairs_Å": {"Na–Na": 3.27, "Tl–In": 3.27, "In–In": 3.27, "Na–Tl": 3.32, "Na–In": 3.32}, "lowest_mixture_of_other_formulas": [{"formula": "NaInO2", "space_group": "R-3m", "share_of_atoms": 0.75, "formation_energy_eV_per_atom": -1.88, "structure_is_from": "the Materials Project"}, {"formula": "NaTlO2", "space_group": "R-3m", "share_of_atoms": 0.25, "formation_energy_eV_per_atom": -1.212, "structure_is_from": "the Materials Project"}], "energy_above_that_mixture_meV_per_atom": 5}, "structure": {"cell": {"a": 6.545, "c": 16.347}, "sites": [["Na", "3a", 0, 0, 0], ["Na", "9e", 0.5, 0, 0], ["Tl", "3b", 0, 0, 0.5], ["In", "9d", 0.5, 0, 0.5], ["O", "6c", 0, 0, 0.238], ["O", "18h", 0.1614, 0.8386, 0.094]], "relaxed_in": "r²SCAN", "before_relaxation": {"source": "a calculated one from the Alexandria database", "space_group": "R-3m", "cell": {"a": 6.634, "c": 16.653}, "sites": [["Na", "3a", 0, 0, 0], ["Na", "9e", 0.5, 0, 0], ["Tl", "3b", 0, 0, 0.5], ["In", "9d", 0.5, 0, 0.5], ["O", "6c", 0, 0, 0.2379], ["O", "18h", 0.1616, 0.8384, 0.0941]]}}, "notes_on_the_results": {"notes": ["Through its 6 O, Na1 shares edges with 6 Na and 6 In, and corners with 6 Tl. Through its 6 O, Na2 shares edges with 6 Na, 2 Tl and 4 In, and corners with 6 In. Through its 6 O, Tl shares edges with 6 Na and 6 In, and corners with 6 Na. Through its 6 O, In shares edges with 6 Na, 2 Tl and 4 In, and corners with 6 Na.", "No moments survive from a start with parallel spins.", "Whether the band gap is direct is left open, since the calculated cell is nearly 4 copies of a smaller one, whose bands it folds together."]}, "run_times": {"relaxation_and_ground_state": ["The learned potential PET-MAD, first guess at the structure, which DFT may not use (16 atoms): 9 s on 4 vCPUs (AMD EPYC).", "r²SCAN single point, 3 runs (16 atoms): from 6 s (3×3×3 k-mesh) to 21 s (6×6×6 k-mesh) on 4 vCPUs (Intel Xeon), summing to 38 s.", "r²SCAN relaxation (16 atoms, 4×4×4 k-mesh, 5 steps): 15 s on 4 vCPUs (Intel Xeon).", "r²SCAN single point with band energies, 2 runs (16 atoms, 4×4×4 k-mesh): 7 s (bands at 3 k-points) and 24 s (bands at 50 k-points) on 4 vCPUs (Intel Xeon).", "r²SCAN+SOC single point with band energies (16 atoms, 3×3×3 k-mesh, bands at 7 k-points): 4 s on 16 vCPUs (AMD EPYC).", "Together these used 7.3 vCPU-minutes."]}}